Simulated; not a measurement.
{"formula": "In2Ti2O7", "space_group": "C2/m", "property": "elastic stiffness", "method": {"name": "r²SCAN, from the stresses under strains of about 1% with the atoms relaxed, at 0 K", "program": "dft", "known_error": "In our tests of r²SCAN on semiconductors and insulators without moments, the bulk modulus was typically 6% from the measured one (167 crystals), and the shear modulus 4%, mostly too high (57)."}, "notes": ["The constants are the independent ones, in Voigt's notation, with x along a and y in the plane of a and b.", "The first three moduli are a polycrystal's, as Hill's means of Reuss's and Voigt's bounds, and they give the sound speeds and the Debye temperature. The hydrostatic bulk modulus is a single crystal's, in the limit of zero pressure. The minimum conductivity is Cahill's estimate of what vibrations alone would carry in the same solid fully disordered, at high temperature, and isn't the crystal's.", "An elastically stable crystal can still have unstable vibrations.", "The remaining notes are on the crystal's structure and ground state.", "In a wide-gap oxide of Ti, V, Nb, Ta, Mo or W, the gap in r²SCAN is typically 0 to 15% below the measured edge of absorption, by our tests."], "structure": {"cell": {"a": 6.493, "b": 9.064, "c": 5.208, "beta": 100.72}, "sites": [["In", "4g", 0, 0.3117, 0], ["Ti", "4i", 0.2501, 0, 0.3994], ["O", "2c", 0, 0, 0.5], ["O", "4i", 0.429, 0, 0.7271], ["O", "8j", 0.2322, 0.1699, 0.2062]], "relaxed_in": "r²SCAN", "starting_structure": "a calculated one, made by putting other elements into a structure from the Materials Project or the Crystallography Open Database and relaxing it with the learned potential PET-OMat"}, "values": {"bulk_modulus_GPa": 142, "shear_modulus_GPa": 45.8, "young_modulus_GPa": 124, "poisson_ratio": 0.35, "elastically_stable": true, "elastic_constants_GPa": {"C11": 265, "C12": 121, "C13": 109, "C22": 168, "C23": 110, "C33": 204, "C44": 42.9, "C55": 51.1, "C66": 47.7, "C15": 2.8, "C25": 21.7, "C35": -1.8, "C46": 7.4}, "density_g_per_cm3": 4.82, "hydrostatic_bulk_modulus_GPa": 138, "bulk_modulus_bounds_GPa": [138, 146], "shear_modulus_bounds_GPa": [43.5, 48.2], "universal_anisotropy_index": 0.59, "bulk_over_shear_modulus": 3.11, "young_moduli_along_x_y_z_GPa": [169, 81.6, 124], "linear_compressibilities_along_x_y_z_per_TPa": [1.09, 3.97, 2.17], "longitudinal_sound_speed_km_per_s": 6.49, "transverse_sound_speed_km_per_s": 3.08, "mean_sound_speed_km_per_s": 3.47, "debye_temperature_K": 432, "minimum_lattice_thermal_conductivity_W_per_m_K": 1.2}, "ground_state": {"method": "r²SCAN", "program": "dft", "energy_above_hull_meV_per_atom": 33, "magnetic_order": "none"}, "run_times": {"this_property": ["r²SCAN relaxation in a fixed cell for the elastic constants, 9 runs (11 atoms, 144 k-points): from 7 s to 12 s (both of those: 5 steps) on 16 vCPUs (AMD EPYC), summing to 81 s."]}}